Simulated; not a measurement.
{"molecule": "TiCl2(OEt)", "what": "The cross section and rate for the ionisation of dichloro(ethoxo)titanium by electrons, with its polarisability, in the gas", "formula": "C2H5Cl2OTi", "ligands": {"OEt": "ethoxo"}, "about": "Each species is calculated as one molecule in vacuum, in its lowest form found. Molecules are chosen to fill series, and some have never been made.", "series": ["The ions of MCl2(OEt), in the gas", "The ions of TiCl2X, in the gas", "The ions of TiClₙ(OEt), in the gas", "The ions of TiCl₃₋ₙ(OEt)ₙ, in the gas"], "method": {"structure": "The lowest form found of the neutral, a doublet, from starts that the learned potential OrbMol-v2 proposed. It was relaxed in ωB97X-D3(BJ), in PySCF.", "cross_section": "The binary-encounter-Bethe (BEB) model of Kim and Rudd (Phys. Rev. A 50, 3954), a formula with no fitted constant, on the binding and kinetic energies of Hartree–Fock orbitals from PySCF 2.15.1. Those are in def2-TZVP. The level with the largest share (72%) of the orbital that ωB97X-D3(BJ)'s ion lacks is moved to ωB97M-V's vertical ionisation energy, as is any that lies above that, and the others keep Hartree–Fock's energies, which are often too deep. The rates depend strongly on those levels, so they're rougher than the peak. It's the total over all the ions that a collision gives, but leaves out excitation followed by autoionisation. Orbitals of like energies are listed together. Atoms beyond Ne have that basis uncontracted, and SBKJC core potentials, after Huo and Kim (Chem. Phys. Lett. 319, 576). Ionisation from those cores is left out.", "on_G₀W₀'s_levels": "The same sum, on ωB97X-D3(BJ)'s orbitals in that basis, with their binding energies from PySCF's G₀W₀ (density-fitted, by analytic continuation), and with no level moved. Each estimates a band of the photoelectron spectrum, without spin–orbit coupling, though beyond about 20 eV a real band often breaks up into satellites. Levels that DFT puts deeper than 40 eV only keep DFT's energies, and are marked so. A level's make-up is Löwdin's, in the free atoms' orbitals. Each spin has levels of its own, which only roughly stand for the ion's multiplets.", "dipole_and_polarisability": "ωB97M-V without its VV10 term, in PySCF, with all electrons in x2c-TZVPPall and diffuse functions. The polarisability is the electronic part alone, from the dipole in small static fields."}, "checks_against_measurements": ["On 1 measured peak cross section of a transition metal's compound, BEB on Hartree–Fock's levels is off by 0.30 Å² (2.0%), but that is too few to judge. BEB on G₀W₀'s levels is off by 9.7%.", "The rates, and the cross sections away from the peak, aren't checked.", "On 23 measured first photoelectron bands of transition metals' compounds (mostly closed shells), G₀W₀ is off by a mean of 0.25 eV (2.6%) and at most 0.7 eV, which passes the limit of 5% that was set beforehand. Their deeper levels aren't checked.", "On 16 measured polarisabilities (of hydrides, halides, three metallocenes and OsO4), ωB97M-V is off by a mean of 0.31 Å³ (3.6%), which passes the limit of 6% that was set beforehand, as do its trends. It had no case like this one, so this counts as unchecked."], "doubts": ["Some of these results are doubtful; see the notes after them."], "vertical_ionisation_energy_eV": {"ωB97M-V": 8.55, "PBE0-D3(BJ)": 8.33, "r²SCAN-D4": 7.99, "B2GP-PLYP-D3(BJ)": 8.08, "CCSD(T)": 8.23}, "Hartree–Fock_orbitals_[binding_eV,kinetic_eV,electrons]": [[12.1, 30.9, 2], [12.4, 66.5, 1, "moved to the ionisation energy"], [12.6, 22.9, 4], [12.8, 23.4, 2], [12.8, 44.7, 2], [12.9, 39.3, 2], [13.6, 32.7, 2], [14.0, 26.3, 1], [14.7, 48.5, 1], [14.9, 31.3, 1], [14.9, 36.2, 2], [15.0, 41.5, 1], [16.6, 45.7, 2], [18.1, 30.7, 2], [18.1, 46.3, 2], [23.3, 41.4, 2], [27.8, 41.0, 2], [28.8, 15.8, 4], [36.4, 72.1, 2], [49.9, 66.4, 1], [51.5, 64.9, 2], [53.2, 65.7, 3], [81.3, 37.2, 1], [83.2, 37.3, 1], [306.5, 435.9, 4], [559.7, 794.4, 2]], "BEB_cross_section_Å²": {"10 eV": 0.0844, "12 eV": 0.202, "15 eV": 1.62, "20 eV": 5.19, "30 eV": 10.2, "50 eV": 14.6, "70 eV": 15.6, "100 eV": 15.4, "200 eV": 12.4, "500 eV": 7.39, "1000 eV": 4.51}, "its_peak": {"eV": 78, "Å²": 15.7}, "BEB_rate_coefficient_for_Maxwellian_electrons_m³_per_s": {"kT = 2 eV": {"value": 2.6e-16, "with_the_methods'_highest_and_lowest_ionisation_energies": [2.6e-16, 3e-16]}, "kT = 3 eV": {"value": 2.4e-15, "with_the_methods'_highest_and_lowest_ionisation_energies": [2.4e-15, 2.6e-15]}, "kT = 5 eV": {"value": 1.8e-14, "with_the_methods'_highest_and_lowest_ionisation_energies": [1.8e-14, 1.8e-14]}, "kT = 10 eV": {"value": 1e-13, "with_the_methods'_highest_and_lowest_ionisation_energies": [1e-13, 1e-13]}}, "on_G₀W₀'s_levels": {"G₀W₀_levels_[binding_eV,kinetic_eV,electrons,make-up]": [[8.7, 89.4, 1, "75% Ti 3d"], [11.2, 35.6, 2, "68% Cl 3p, 22% O 2p"], [11.8, 33.7, 3, "60% Cl 3p, 22% O 2p"], [11.9, 26.3, 3, "82% Cl 3p"], [11.9, 36.8, 3, "49% Cl 3p, 22% O 2p"], [12.0, 24.3, 1, "89% Cl 3p"], [12.6, 37.0, 2, "62% Cl 3p"], [12.9, 27.9, 1, "84% Cl 3p"], [13.0, 34.0, 1, "77% Cl 3p"], [14.0, 36.1, 2, "43% C 2p, 30% H 1s"], [14.2, 32.3, 2, "51% C 2p, 36% H 1s"], [15.2, 44.7, 2, "48% C 2p, 34% O 2p"], [16.7, 47.6, 2, "40% O 2p, 34% C 2p"], [16.9, 30.0, 2, "56% C 2p, 23% H 1s"], [21.0, 43.1, 2, "31% C 2s, 30% H 1s"], [24.1, 16.0, 4, "91% Cl 3s"], [24.6, 42.8, 2, "50% C 2s, 25% H 1s"], [31.0, 72.0, 2, "63% O 2s"], [44.4, 65.1, 2, "99% Ti 3p", "DFT's"], [45.6, 64.7, 4, "98% Ti 3p", "DFT's"], [70.4, 36.8, 2, "98% Ti 3s", "DFT's"], [280.7, 435.5, 4, "99% C 1s", "DFT's"], [523.8, 793.8, 2, "100% O 1s", "DFT's"]], "BEB_cross_section_Å²": {"10 eV": 0.054, "12 eV": 0.27, "15 eV": 2.44, "20 eV": 6.49, "30 eV": 12.1, "50 eV": 16.7, "70 eV": 17.7, "100 eV": 17.3, "200 eV": 13.9, "500 eV": 8.18, "1000 eV": 4.97}, "its_peak": {"eV": 75, "Å²": 17.8}, "BEB_rate_coefficient_for_Maxwellian_electrons_m³_per_s": {"kT = 2 eV": 3.4e-16, "kT = 3 eV": 3.2e-15, "kT = 5 eV": 2.2e-14, "kT = 10 eV": 1.2e-13}, "agreement": "Its first level, at 8.75 eV, is 2% above ωB97M-V's vertical ionisation energy. Its peak is 13% above that on Hartree–Fock's levels, and its rate at kT = 3 eV is 32% above theirs."}, "in_ωB97M-V": {"dipole_moment_D": 3.77, "mean_polarisability_Å³": 14.0}, "atoms_in_ωB97X-D3(BJ)_Å": "Ti 0.000 0.000 0.000; Cl -1.344 -1.535 0.891; Cl -0.750 1.922 -0.826; C 3.486 1.066 -1.004; C 3.119 -0.220 -0.287; O 1.724 -0.292 -0.073; H 3.182 1.934 -0.415; H 2.991 1.118 -1.976; H 4.567 1.112 -1.161; H 3.414 -1.096 -0.871; H 3.611 -0.282 0.689", "notes_on_the_results": {"doubts": ["CCSD(T) is unsure, since its triples move it by 0.74 eV for the vertical ionisation energy."]}, "run_times": ["ωB97X-D3(BJ) relaxations of a neutral species, with its vibrations, and its single points in four functionals and with spin–orbit coupling, and its ions at that structure, its Hartree–Fock orbitals and its dipole in small fields, in PySCF (11 atoms): 1,342 s on 8 vCPUs (AMD EPYC).", "ωB97X-D3(BJ) single points of a neutral and its cation, with the neutral's Hartree–Fock orbitals and G0W0 levels, in PySCF (11 atoms): 194 s on 4 vCPUs (Intel Xeon)."]}